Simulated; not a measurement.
{"property": "hyperfine couplings of a paramagnetic defect, as ESR and ENDOR would see them", "host": "α-Al₂O₃", "formula": "Al2O3", "defect": "Ge on a site of Al next to a vacancy of O", "symbol": "Ge_Al–v_O", "charge": 0, "spin_S": "1/2", "method": "Every coupling is calculated by DFT, and not measured, in the plane-wave PAW program VASP 6.6.1 (a patched build), with the tensors as in Szász, Hornos, Marsman and Gali (Phys. Rev. B 88, 075202). Each is under its method's name: the screened hybrid HSE06; DD-PBE0, an unscreened hybrid with a share of 1/ε∞ = 0.322 of exact exchange (with ε∞ from r²SCAN in our DFT code); the meta-GGA r²SCAN; or the GGA PBEsol. With less exact exchange a trapped carrier tends to spread further. The cell has 190 sites, on r²SCAN's lattice from our DFT code, with the Γ point alone, a cutoff of 400 eV and the PAW files Al_GW, Ge_d_GW and O. The starting structure and the spin came from an earlier search over sites, shapes and spins, in r²SCAN and HSE06 in our DFT code. HSE06 relaxed it at that spin, aiming at forces under 0.05 eV/Å. Each method was then made self-consistent at that one structure and spin, from HSE06's orbitals. The contact term includes VASP's perturbative term for the core's polarisation at O, which VASP finds with a GGA's potential in every method. It leaves out the frozen core's polarisation at Al and Ge. The calculation is scalar-relativistic, with no spin–orbit coupling, and so has no g shift and no orbital term. It has no vibrations either. Nuclear spins, moments and abundances are from EasySpin's table, after Stone (IAEA INDC(NDS)-0658 and 0650).", "lab_check": "For nuclei other than transition-metal guests' own, the method passed its check against 73 measured couplings of 45 centres: HSE06's median error in a coupling's size was 7%, with 65 within 30%. DD-PBE0's was 7%, r²SCAN's 10% and PBEsol's 19%. HSE06's median error in 16 measured quadrupole couplings' sizes was 8%, and 58 of 71 centres had the point group of their source's model. Signs weren't checked, and many of the measured values were read from abstracts or from others' tables. Another 8 measured centres have no finished calculation.", "known_error": "In tests in HSE06 on a few centres, the largest coupling of the atom with the most spin changed by up to 7% in a cell twice as large (5 centres, in SiC, AlN, Si₃N₄ and HfO₂), by up to 3% with a higher cutoff and finer grids (9 centres), and by under 1% when relaxed further (10). In the first two of those tests, weaker couplings changed by up to 11% and 6%. All of those were at the Γ point. For five more centres in smaller cells of InGaZnO₄, In₂O₃ and ZnO, three of them at a mean-value point, the higher cutoff and finer grids changed none by over 4%. In narrower gaps the spin reaches further, and the errors are larger: for Se⁺ in Si, in PBEsol, 512 sites on a mesh changed the nearest Si's coupling by about 20%, and a weaker one by over a factor of two. Each PAW file was tested on a few small radicals or free ions, against all-electron X2C in PySCF in the same functional, with the coupling's operator by our own code. Each isotope below has VASP's error in a for the worst test with s-like spin, and for the worst with pure p or d spin, whose a comes from polarisation alone, where there was such a test. Those errors are percentages of the all-electron HSE06 value, and a positive one lies on the side away from zero. With p or d spin, much of r²SCAN's and PBEsol's difference from HSE06 in a is this error in the core's treatment, so b and the atoms' spins compare the functionals more fairly. The field gradients weren't tested in that way. Quadrupole couplings of B, Zn, Ga, Ge and In may be somewhat off. Searching 61 defects again, with three times the random moves, found a lower state at 7 of their 183 stable charges (4%).", "definitions": "Couplings are for H = S·A·I, with the state's whole spin S, and include the sign of the isotope's magnetic moment. The isotropic part a is the contact term. The axial part b is half of the dipolar principal value of largest size, so an axial tensor has a + 2b along its axis and a − b across it. At g = 2, 28.0 MHz splits a line by 1 mT. Vzz is the electric field gradient's principal value of largest size, and η is |Vxx − Vyy|/|Vzz|. In the methods other than HSE06, b and Vzz are from the principal values whose axes lie nearest to HSE06's. An atom's spin is the net spin, in electrons, of all the space that is nearer to it than to any other atom, so a vacancy's is shared among its neighbours. The parts by angular momentum are those within its PAW sphere, which misses much of a diffuse orbital and can take in some of a neighbour's. Places are in Å from the defect's middle. They and the axes are in the Cartesian frame of the primitive cell below. A small v is a vacancy.", "notes": ["The quadrupole coupling of Al may be somewhat too small, through its PAW file."], "structure_in_HSE06": {"in_words": "One Ge lies 0.44 Å from a 6-fold site of Al, with 5 O at 1.95 to 2.48 Å. A 4-fold site of O is empty, 1.47 Å from the Ge.", "atoms_as_element_x_y_z_spin": ["Ge -0.69 -0.07 0.25 0.26", "Al 1.45 -1.46 -1.15 0.20", "O -1.74 -1.63 -0.29 0.05", "Al 1.46 1.35 -1.61 0.11", "O -1.96 1.43 -0.30 0.07", "Al 1.45 1.42 1.17 0.02", "O -0.21 -1.37 1.97 0.03", "O -0.14 1.29 2.04 0.04", "O 0.68 2.54 -0.23 0.01", "O -2.46 -0.02 1.99 0.03", "O 2.83 1.32 -0.25 0.04"]}, "spin_on_all_atoms_by_element": {"HSE06": {"Al": 0.35, "Ge": 0.26, "O": 0.39}, "DD-PBE0": {"Al": 0.35, "Ge": 0.26, "O": 0.39}, "r²SCAN": {"Al": 0.36, "Ge": 0.25, "O": 0.39}, "PBEsol": {"Al": 0.34, "Ge": 0.26, "O": 0.41}}, "isotopes": {"⁷³Ge": {"I": "9/2", "γ/2π_MHz/T": -1.49, "Q_barn": -0.19, "natural_abundance_percent": 7.73, "tests_on_radicals": {"with s-like spin": {"all_electron_a_in_HSE06_MHz": -209, "VASP's_error_percent": {"HSE06": -3, "r²SCAN": -4, "PBEsol": 0}}, "with pure p spin": {"all_electron_a_in_HSE06_MHz": -60.2, "VASP's_error_percent": {"HSE06": -12, "r²SCAN": -18, "PBEsol": 1}}, "VASP's_error_in_b_in_HSE06_percent": -1}}, "²⁷Al": {"I": "5/2", "γ/2π_MHz/T": 11.103, "Q_barn": 0.1466, "natural_abundance_percent": 100.0, "tests_on_radicals": {"with s-like spin": {"all_electron_a_in_HSE06_MHz": 640, "VASP's_error_percent": {"HSE06": -1, "r²SCAN": -5, "PBEsol": 0}}, "with pure p spin": {"all_electron_a_in_HSE06_MHz": -118, "VASP's_error_percent": {"HSE06": 4, "r²SCAN": 11, "PBEsol": -4}}, "VASP's_error_in_b_in_HSE06_percent": 0}}, "¹⁷O": {"I": "5/2", "γ/2π_MHz/T": -5.774, "Q_barn": -0.0256, "natural_abundance_percent": 0.038, "tests_on_radicals": {"with s-like spin": {"all_electron_a_in_HSE06_MHz": -275, "VASP's_error_percent": {"HSE06": 3, "r²SCAN": 15, "PBEsol": 6}}, "with pure p spin": {"all_electron_a_in_HSE06_MHz": -58.8, "VASP's_error_percent": {"HSE06": 5, "r²SCAN": 69, "PBEsol": 19}}, "VASP's_error_in_b_in_HSE06_percent": 2}}}, "about_the_shells": "No symmetry was imposed on the runs. The approximate point group has those of the crystal's operations that keep the nearby atoms within 0.07 Å (0.2 Å in a flexible network, if its bonds match), and the main spins and their couplings within 15%, in HSE06 or on a mesh if one was run. Spins and tensors are averaged over it, since the supercell and its k-point often have less symmetry than the defect. Where they split like nuclei by more than that, the group found is too low. A shell is the nuclei of one element that lie about as far from the defect's middle and whose principal values match within about 5% of the largest, by symmetry or by chance. Its values are their mean, and its place, neighbours and axis are those of one of them. Only the defect's own atoms, those with the most spin and the most strongly coupled are given, and none that lies nearly as close to the defect's image in the next cell. The values are for one frozen structure, whose spin can be gathered on fewer atoms than ESR finds. A real centre that hops or tunnels between like distortions shows their average, and one on another of the host's sites may differ.", "approximate_point_group": "C1", "shells": [{"nucleus": "⁷³Ge", "count": 1, "role": "the defect's own and the one with the most spin in HSE06", "place_Å": "-0.69 -0.07 0.25", "neighbours": "3 O at 1.95 to 2.20 Å", "spin_on_each_atom": {"HSE06": 0.26, "DD-PBE0": 0.26, "r²SCAN": 0.254, "PBEsol": 0.257}, "spin_in_its_sphere_in_HSE06": {"s": 0.22, "p": 0.036, "d": 0.002}, "isotropic_a_MHz": {"HSE06": -832, "DD-PBE0": -858, "r²SCAN": -809, "PBEsol": -757}, "axial_b_MHz": {"HSE06": -5.28, "DD-PBE0": -5.34, "r²SCAN": -5.35, "PBEsol": -5.35}, "principal_values_in_HSE06_MHz": [-843, -827, -826], "axis_of_b_in_HSE06": "-0.47 0.40 0.79", "quadrupole_coupling_eQVzz/h_MHz": {"HSE06": 56.4, "DD-PBE0": 57.5, "r²SCAN": 55.9, "PBEsol": 52.1}, "η_in_HSE06": 0.55}, {"nucleus": "²⁷Al", "count": 1, "place_Å": "1.45 -1.46 -1.15", "from_the_nearest_atom_with_the_most_spin_Å": 2.91, "neighbours": "5 O at 1.85 to 1.97 Å", "spin_on_each_atom": {"HSE06": 0.203, "DD-PBE0": 0.206, "r²SCAN": 0.209, "PBEsol": 0.187}, "spin_in_its_sphere_in_HSE06": {"s": 0.034, "p": 0.039, "d": 0.01}, "isotropic_a_MHz": {"HSE06": 317, "DD-PBE0": 318, "r²SCAN": 326, "PBEsol": 310}, "axial_b_MHz": {"HSE06": 16.7, "DD-PBE0": 16.9, "r²SCAN": 17.2, "PBEsol": 15.2}, "principal_values_in_HSE06_MHz": [351, 301, 301], "axis_of_b_in_HSE06": "-0.34 0.81 0.47", "quadrupole_coupling_eQVzz/h_MHz": {"HSE06": 2.18, "DD-PBE0": 2.16, "r²SCAN": 1.88, "PBEsol": 2.39}, "η_in_HSE06": 0.94}, {"nucleus": "²⁷Al", "count": 1, "place_Å": "1.46 1.35 -1.61", "from_the_nearest_atom_with_the_most_spin_Å": 3.18, "neighbours": "5 O at 1.82 to 1.98 Å", "spin_on_each_atom": {"HSE06": 0.107, "DD-PBE0": 0.107, "r²SCAN": 0.111, "PBEsol": 0.103}, "spin_in_its_sphere_in_HSE06": {"s": 0.011, "p": 0.018, "d": 0.008}, "isotropic_a_MHz": {"HSE06": 105, "DD-PBE0": 102, "r²SCAN": 108, "PBEsol": 115}, "axial_b_MHz": {"HSE06": 8.48, "DD-PBE0": 8.45, "r²SCAN": 8.74, "PBEsol": 8.27}, "principal_values_in_HSE06_MHz": [122, 96.4, 96.2], "axis_of_b_in_HSE06": "0.38 0.70 -0.60", "quadrupole_coupling_eQVzz/h_MHz": {"HSE06": 3.9, "DD-PBE0": 3.96, "r²SCAN": 3.62, "PBEsol": 3.71}, "η_in_HSE06": 0.19}, {"nucleus": "¹⁷O", "count": 1, "place_Å": "-1.96 1.43 -0.30", "from_the_nearest_atom_with_the_most_spin_Å": 2.05, "neighbours": "3 Al at 1.82 to 1.93 Å and 1 Ge at 2.05 Å", "spin_on_each_atom": {"HSE06": 0.075, "DD-PBE0": 0.076, "r²SCAN": 0.074, "PBEsol": 0.074}, "spin_in_its_sphere_in_HSE06": {"s": 0.01, "p": 0.056}, "isotropic_a_MHz": {"HSE06": -91.5, "DD-PBE0": -95.1, "r²SCAN": -92.2, "PBEsol": -80.9}, "core's_part_of_a_in_HSE06_MHz": 8.56, "axial_b_MHz": {"HSE06": -12.1, "DD-PBE0": -12.4, "r²SCAN": -12.1, "PBEsol": -11.4}, "principal_values_in_HSE06_MHz": [-116, -79.4, -79.3], "axis_of_b_in_HSE06": "-0.59 0.75 -0.29", "quadrupole_coupling_eQVzz/h_MHz": {"HSE06": 2.05, "DD-PBE0": 2.03, "r²SCAN": 2.0, "PBEsol": 1.96}, "η_in_HSE06": 0.29}, {"nucleus": "¹⁷O", "count": 1, "place_Å": "-1.74 -1.63 -0.29", "from_the_nearest_atom_with_the_most_spin_Å": 1.95, "neighbours": "3 Al at 1.84 to 1.97 Å and 1 Ge at 1.95 Å", "spin_on_each_atom": {"HSE06": 0.046, "DD-PBE0": 0.046, "r²SCAN": 0.044, "PBEsol": 0.048}, "spin_in_its_sphere_in_HSE06": {"s": 0.006, "p": 0.034}, "isotropic_a_MHz": {"HSE06": -56.2, "DD-PBE0": -57.4, "r²SCAN": -55.6, "PBEsol": -54.0}, "core's_part_of_a_in_HSE06_MHz": 5.25, "axial_b_MHz": {"HSE06": -7.83, "DD-PBE0": -7.96, "r²SCAN": -7.62, "PBEsol": -7.68}, "principal_values_in_HSE06_MHz": [-71.9, -48.6, -48.1], "axis_of_b_in_HSE06": "0.35 0.88 0.33", "quadrupole_coupling_eQVzz/h_MHz": {"HSE06": 2.31, "DD-PBE0": 2.32, "r²SCAN": 2.27, "PBEsol": 2.18}, "η_in_HSE06": 0.94}, {"nucleus": "¹⁷O", "count": 1, "place_Å": "2.15 -0.15 -2.44", "from_the_nearest_atom_with_the_most_spin_Å": 3.91, "neighbours": "4 Al at 1.85 to 1.97 Å", "spin_on_each_atom": {"HSE06": 0.039, "DD-PBE0": 0.039, "r²SCAN": 0.041, "PBEsol": 0.039}, "spin_in_its_sphere_in_HSE06": {"s": 0.006, "p": 0.023}, "isotropic_a_MHz": {"HSE06": -51.6, "DD-PBE0": -51.7, "r²SCAN": -56.1, "PBEsol": -49.9}, "core's_part_of_a_in_HSE06_MHz": 3.35, "axial_b_MHz": {"HSE06": -5.26, "DD-PBE0": -5.3, "r²SCAN": -5.6, "PBEsol": -5.06}, "principal_values_in_HSE06_MHz": [-62.2, -46.5, -46.3], "axis_of_b_in_HSE06": "-0.47 0.02 0.88", "quadrupole_coupling_eQVzz/h_MHz": {"HSE06": 2.61, "DD-PBE0": 2.62, "r²SCAN": 2.52, "PBEsol": 2.46}, "η_in_HSE06": 0.58}, {"nucleus": "¹⁷O", "count": 1, "place_Å": "-0.14 1.29 2.04", "from_the_nearest_atom_with_the_most_spin_Å": 2.31, "neighbours": "3 Al at 1.81 to 1.92 Å", "spin_on_each_atom": {"HSE06": 0.041, "DD-PBE0": 0.041, "r²SCAN": 0.041, "PBEsol": 0.039}, "spin_in_its_sphere_in_HSE06": {"s": 0.004, "p": 0.028}, "isotropic_a_MHz": {"HSE06": -32.9, "DD-PBE0": -34.9, "r²SCAN": -35.8, "PBEsol": -25.4}, "core's_part_of_a_in_HSE06_MHz": 4.54, "axial_b_MHz": {"HSE06": -6.36, "DD-PBE0": -6.54, "r²SCAN": -6.49, "PBEsol": -5.84}, "principal_values_in_HSE06_MHz": [-45.6, -26.6, -26.4], "axis_of_b_in_HSE06": "0.45 0.47 0.76", "quadrupole_coupling_eQVzz/h_MHz": {"HSE06": 2.72, "DD-PBE0": 2.74, "r²SCAN": 2.54, "PBEsol": 2.47}, "η_in_HSE06": 0.78}, {"nucleus": "¹⁷O", "count": 1, "place_Å": "2.83 1.32 -0.25", "from_the_nearest_atom_with_the_most_spin_Å": 3.82, "neighbours": "4 Al at 1.86 to 1.99 Å", "spin_on_each_atom": {"HSE06": 0.035, "DD-PBE0": 0.035, "r²SCAN": 0.036, "PBEsol": 0.036}, "spin_in_its_sphere_in_HSE06": {"s": 0.003, "p": 0.016}, "isotropic_a_MHz": {"HSE06": -32.0, "DD-PBE0": -31.9, "r²SCAN": -34.6, "PBEsol": -32.8}, "core's_part_of_a_in_HSE06_MHz": 2.33, "axial_b_MHz": {"HSE06": -3.65, "DD-PBE0": -3.68, "r²SCAN": -3.9, "PBEsol": -3.62}, "principal_values_in_HSE06_MHz": [-39.3, -28.4, -28.3], "axis_of_b_in_HSE06": "0.82 0.55 0.15", "quadrupole_coupling_eQVzz/h_MHz": {"HSE06": 2.4, "DD-PBE0": 2.4, "r²SCAN": 2.32, "PBEsol": 2.25}, "η_in_HSE06": 0.38}], "agreement_between_methods": {"about": "Each is against HSE06. The overlap is 1 − Σ|s − s′|/Σ(|s| + |s′|) over all atoms, and is 1 where their spins are the same. The counts and the mean are over the shells above that have a principal value of 5 MHz or more in HSE06, and the mean is of the changes' sizes, in the principal value whose axis lies nearest to that of HSE06's largest.", "DD-PBE0": {"overlap_of_the_atoms'_spins": 1.0, "shells_with_the_same_sign_of_a": "8 of 8", "same_strongest_shell": true, "mean_change_in_the_largest_principal_value_percent": 2}, "r²SCAN": {"overlap_of_the_atoms'_spins": 0.99, "shells_with_the_same_sign_of_a": "8 of 8", "same_strongest_shell": true, "mean_change_in_the_largest_principal_value_percent": 4}, "PBEsol": {"overlap_of_the_atoms'_spins": 0.97, "shells_with_the_same_sign_of_a": "8 of 8", "same_strongest_shell": true, "mean_change_in_the_largest_principal_value_percent": 7}}, "host_crystal": {"space_group": "R-3c", "primitive_cell_Å": ["-4.7596 0.0000 0.0000", "2.3798 -4.1219 0.0000", "-2.3798 1.3740 4.3321"], "supercell_matrix": [[-2, -3, -1], [0, 2, -1], [3, 0, -1]], "nearest_image_Å": 12.7}, "run_times": ["a rough start in PBEsol or PBEsol+U, an HSE06 relaxation, and the couplings in HSE06 and then in the three other methods, in VASP (189 atoms): 5,051 s on 16 vCPUs (AMD EPYC)."]}